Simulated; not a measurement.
{"material": "amorphous Ge₃₀Si₃₀Se₄₀", "family": "infrared chalcogenide glasses", "design": {"base": "Se", "second": "Ge", "second_percent": 30, "third": "Si", "third_percent": 30, "fourth": null, "fourth_percent": 0}, "nominal_atomic_percent": {"Ge": 30.0, "Se": 40.0, "Si": 30.0}, "method": "One cell of this glass, which learned potentials quenched from the melt and DFT then relaxed. One cell's values scatter about the glass's. The melts were cooled under a load, which was chosen to bring six trial glasses near their measured densities. So fast a quench leaves more disorder than a real glass has, and the composition may really crystallise or unmix. VASP then calculated the cells in r²SCAN+rVV10 at one k-point, without spin. A cell counts as relaxed if no force is over 0.15 eV/Å. A learned potential proposes how the ions follow a strain or a field, and directions in which it slides are pinned. That can leave one cell's modulus a fifth too high. The moduli are Voigt's averages, an upper bound. Neighbours are counted within 0.4 Å of the sum of their covalent radii but not across four-membered rings, and their means are over the atoms. The mean bond length averages each kind of bond's median. The formation energy is from the elements' crystals and molecules, whose runs had their own cutoff and k-meshes, with no correction. The electrons' responses are plain r²SCAN's. The spectrum is of independent electrons on a finer mesh, with the empty bands raised by HSE06's shift. Tauc's line is fitted where α is 100,000 to 400,000 per cm. The index is at 1550 nm, from that spectrum alone. The index leaves out the defects' absorption, below the Tauc gap or under 0.25 eV in r²SCAN. A nearly gapless cell's index can be a fifth from the others'.", "check_against_measurements": {"summary": "Against measurements on chalcogenide films and glasses, this method's mean error, and its root-mean-square error in a change, were: density 3% low and 4% (32 cases, and 1 with no value); Young's modulus 14% low and 20% (32 cases); index 7% high and 11% (18 cases); dielectric constant κ 4% high and 24% (8 cases, and 2 with no value); Tauc gap 22% low and 29% (27 cases). Over amorphous materials of all sorts, they were 1% high and 2% for 50 bond lengths, and 1% high and 13% for 53 coordination numbers. Between like materials the Tauc gap did no better than predicting no change. There were too few cases to judge dielectric constant κ. No formation energy or thermal conductivity was compared.", "properties": {"density": {"bar": "met", "least_change_taken_as_resolved": "10%"}, "Young's modulus": {"bar": "missed, with an error in a change of 20%, against a bar of 13% and 44% for predicting no change", "least_change_taken_as_resolved": "22%"}, "refractive index": {"bar": "missed, with an error in a change of 11%, against a bar of 3.5% and 22% for predicting no change", "least_change_taken_as_resolved": "13%"}, "mean bond length": {"bar": "missed, with an error in a change of 2.7% among films, against a bar of 2% and 22% for predicting no change", "least_change_taken_as_resolved": "4%"}, "mean coordination number": {"bar": "missed, with an error in a change of 13% (15% among films), against a bar of 10% and 69% for predicting no change", "least_change_taken_as_resolved": "17%"}}, "failed": {"Tauc gap, between like materials": "an error in a change of 29%, against a bar of 9% and 24% for predicting no change"}}, "atoms_in_the_cell": {"Ge": 30, "Se": 40, "Si": 30}, "density_g_per_cm3": 3.972, "youngs_modulus_gpa": 44.103, "mean_coordination": 3.2, "mean_bond_length_angstrom": 2.394, "formation_energy_ev_per_atom": -0.103, "static_dielectric_constant": 11.539, "refractive_index": 3.103, "tauc_gap_ev": 1.181, "bulk_modulus_gpa": 29.877, "shear_modulus_gpa": 17.585, "electronic_dielectric_constant": 9.021, "hse06_gap_between_levels_at_gamma_ev": 0.742, "failures": [], "structure_from_the_learned_potential": {"cubic_cell_side_angstrom": 13.748, "positions_angstrom": {"Ge": [[9.975, 5.996, 9.585], [7.381, 9.566, 12.669], [2.422, 0.747, 12.004], [2.979, 9.918, 8.192], [9.425, 4.305, 13.674], [0.566, 10.083, 0.668], [10.619, 10.215, 5.647], [13.603, 11.227, 2.714], [10.819, 9.385, 7.925], [6.268, 10.323, 10.532], [11.856, 9.789, 3.542], [3.06, 12.145, 11.951], [5.483, 0.764, 1.78], [6.739, 0.164, 11.992], [4.018, 1.829, 13.6], [3.593, 11.049, 2.7], [13.427, 5.616, 10.957], [10.323, 4.565, 2.291], [3.2, 7.267, 1.208], [0.646, 7.68, 1.369], [11.413, 12.731, 6.066], [8.844, 0.016, 1.146], [5.472, 9.402, 3.173], [5.541, 5.816, 11.755], [2.841, 10.873, 0.324], [13.323, 10.361, 10.532], [4.645, 6.484, 9.572], [9.605, 6.162, 12.069], [13.486, 7.892, 9.871], [7.506, 7.328, 11.57]], "Se": [[3.794, 13.283, 7.014], [13.242, 4.2, 7.345], [13.508, 11.559, 6.904], [6.305, 6.036, 7.939], [4.938, 10.059, 5.573], [6.675, 12.748, 0.417], [13.208, 6.246, 13.408], [3.882, 7.509, 3.443], [9.642, 12.156, 2.669], [4.267, 13.279, 3.577], [6.211, 3.727, 10.738], [3.171, 4.384, 6.986], [6.765, 1.227, 8.655], [1.103, 4.057, 3.772], [7.416, 12.893, 5.517], [9.514, 10.242, 11.571], [10.685, 13.009, 8.437], [3.101, 1.561, 9.806], [1.051, 1.312, 5.86], [1.883, 4.736, 10.73], [0.859, 7.677, 6.099], [10.215, 3.681, 9.084], [2.788, 3.766, 0.432], [12.058, 1.192, 3.281], [8.982, 0.055, 11.153], [8.415, 5.115, 3.842], [4.113, 8.938, 13.539], [6.131, 5.086, 1.549], [11.789, 6.072, 4.673], [5.822, 2.658, 5.242], [1.703, 10.961, 4.16], [13.147, 1.726, 10.129], [8.773, 8.33, 2.101], [13.115, 2.843, 13.734], [7.323, 10.986, 8.534], [9.218, 2.086, 5.963], [4.311, 8.873, 10.006], [1.726, 11.388, 10.026], [8.437, 9.062, 5.564], [1.482, 0.702, 2.009]], "Si": [[0.012, 1.178, 12.28], [12.068, 11.253, 8.619], [0.473, 1.86, 3.719], [10.911, 9.757, 13.275], [5.174, 12.436, 10.801], [4.352, 5.394, 0.137], [4.743, 0.139, 9.006], [10.98, 2.756, 12.807], [11.788, 3.483, 10.723], [13.136, 13.45, 1.885], [12.466, 13.223, 13.307], [7.337, 3.384, 0.517], [10.307, 0.486, 12.984], [2.527, 5.745, 8.754], [11.692, 7.291, 8.457], [6.082, 2.415, 12.561], [1.242, 3.595, 6.027], [8.476, 9.118, 7.874], [10.231, 10.087, 1.793], [7.908, 7.163, 9.121], [7.908, 2.994, 4.29], [1.553, 7.84, 8.289], [12.484, 7.561, 3.076], [12.862, 6.359, 6.645], [11.163, 7.416, 13.366], [12.823, 10.937, 12.792], [10.61, 6.923, 1.798], [7.66, 1.824, 2.242], [7.156, 1.225, 6.413], [5.25, 12.268, 5.554]]}}, "structure_relaxed_by_dft": {"cubic_cell_side_angstrom": 13.722, "positions_angstrom": {"Ge": [[9.946, 6.025, 9.545], [7.425, 9.622, 12.611], [2.431, 0.725, 12.034], [2.916, 9.965, 8.108], [9.422, 4.328, 13.645], [0.588, 10.042, 0.698], [10.472, 10.335, 5.6], [13.579, 11.196, 2.734], [10.773, 9.4, 7.832], [6.25, 10.298, 10.497], [11.807, 9.761, 3.582], [3.051, 12.116, 11.924], [5.505, 0.789, 1.843], [6.704, 0.129, 12.012], [4.019, 1.813, 13.639], [3.612, 11.032, 2.68], [13.409, 5.611, 10.953], [10.291, 4.482, 2.31], [3.211, 7.255, 1.202], [0.673, 7.649, 1.378], [11.472, 12.816, 6.102], [8.863, 0.029, 1.188], [5.516, 9.392, 3.191], [5.507, 5.839, 11.731], [2.858, 10.855, 0.315], [13.302, 10.288, 10.531], [4.619, 6.487, 9.537], [9.567, 6.158, 12.004], [13.499, 7.874, 9.833], [7.465, 7.354, 11.581]], "Se": [[3.771, 13.27, 7.033], [13.22, 4.202, 7.37], [13.48, 11.458, 6.881], [6.279, 6.095, 7.89], [4.893, 10.055, 5.581], [6.697, 12.721, 0.483], [13.174, 6.201, 13.396], [3.905, 7.488, 3.446], [9.646, 12.094, 2.692], [4.219, 13.28, 3.583], [6.166, 3.726, 10.729], [3.18, 4.32, 7.009], [6.771, 1.207, 8.647], [1.077, 4.07, 3.768], [7.405, 12.854, 5.505], [9.594, 10.111, 11.389], [10.803, 13.061, 8.533], [3.107, 1.567, 9.832], [1.01, 1.307, 5.838], [1.895, 4.726, 10.726], [0.827, 7.647, 6.061], [10.217, 3.689, 9.031], [2.762, 3.771, 0.409], [12.019, 1.186, 3.206], [8.931, 13.627, 11.162], [8.386, 5.14, 3.872], [4.234, 8.94, 13.577], [6.095, 5.057, 1.556], [11.755, 6.033, 4.651], [5.808, 2.653, 5.233], [1.733, 10.968, 4.179], [13.141, 1.733, 10.071], [8.747, 8.256, 2.068], [13.087, 2.807, 13.683], [7.28, 11.008, 8.503], [9.209, 2.072, 5.949], [4.25, 8.888, 9.942], [1.659, 11.451, 9.995], [8.355, 8.985, 5.55], [1.473, 0.675, 1.991]], "Si": [[0.029, 1.152, 12.225], [12.058, 11.189, 8.636], [0.458, 1.863, 3.687], [10.881, 9.704, 13.213], [5.155, 12.398, 10.784], [4.343, 5.383, 0.122], [4.736, 0.147, 9.01], [10.95, 2.748, 12.753], [11.786, 3.489, 10.68], [13.1, 13.387, 1.847], [12.449, 13.153, 13.255], [7.338, 3.382, 0.486], [10.282, 0.464, 12.946], [2.513, 5.722, 8.731], [11.662, 7.327, 8.421], [6.064, 2.388, 12.54], [1.232, 3.592, 6.024], [8.426, 9.133, 7.842], [10.211, 10.033, 1.747], [7.866, 7.211, 9.121], [7.893, 3.019, 4.295], [1.577, 7.836, 8.232], [12.437, 7.542, 3.073], [12.804, 6.343, 6.633], [11.127, 7.374, 13.341], [12.813, 10.868, 12.783], [10.587, 6.852, 1.786], [7.67, 1.86, 2.254], [7.149, 1.217, 6.4], [5.227, 12.264, 5.55]]}}, "run_times": ["melt and quench on a learned NEP in LAMMPS, and an anneal on PET-MAD-S 1.6, 6 runs (100 atoms): 1,296 to 1,346 s each on 4 vCPUs (AMD EPYC).", "r²SCAN+rVV10 relaxation in VASP, 6 runs (100 atoms): 310 to 1,901 s each on 16 vCPUs (AMD EPYC).", "r²SCAN response to a field in VASP, 4 runs (100 atoms): 1,047 to 2,130 s each on 16 vCPUs (AMD EPYC, Intel Xeon).", "r²SCAN+rVV10 force constants in VASP, 4 runs (100 atoms): 335 to 651 s each on 16 vCPUs (AMD EPYC).", "r²SCAN+rVV10 elastic constants in VASP, 6 runs (100 atoms): 588 to 908 s each on 16 vCPUs (AMD EPYC, Intel Xeon).", "HSE06 levels in VASP, 4 runs (100 atoms): 106 to 270 s each on 16 vCPUs (AMD EPYC).", "r²SCAN optical spectrum in VASP, 4 runs (100 atoms): 357 to 744 s each on 16 vCPUs (AMD EPYC, Intel Xeon)."]}